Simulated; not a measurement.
{"formula": "EuNbF6", "space_group": "R-3m", "property": "band gap", "method": {"name": "HSE06, without phonons or spin–orbit coupling", "program": "our DFT code", "known_error": "In our tests on three rock-salt chalcogenides of divalent europium, HSE06's gap was 1 to 1.5 eV narrower than the measured one, and we have no test on its other compounds."}, "notes": ["With divalent europium this gap depends on the code: VASP's is usually about 0.3 eV narrower than our DFT code's.", "HSE06 with spin–orbit coupling isn't set up here for magnets.", "Coordinates of k are in the reciprocal axes of the conventional cell.", "The remaining notes are on the crystal's structure and ground state.", "r²SCAN can make the volume of a compound of divalent Eu 5% too small.", "r²SCAN puts europium's filled 4f states too high, so the real gap may be much wider than r²SCAN's.", "r²SCAN can choose the wrong magnetic order, or give one to a crystal that really has none."], "values": {"band_gap_eV": 1.15, "gap_type": "direct", "valence_top_at": "Γ", "conduction_bottom_at": "Γ", "least_direct_gap_eV": 1.15, "band_gap_with_spin_orbit_eV": null}, "structure": {"cell": {"a": 6.3, "c": 14.579}, "sites": [["Eu", "3a", 0, 0, 0], ["Nb", "3b", 0, 0, 0.5], ["F", "18h", 0.1544, 0.8456, 0.5739]], "relaxed_in": "r²SCAN", "starting_structure": "a calculated one, made by putting other elements into a structure from the Materials Project or the Crystallography Open Database and relaxing it with the learned potential PET-OMat"}, "ground_state": {"method": "r²SCAN", "program": "our DFT code", "energy_above_hull_meV_per_atom": 75, "band_gap_eV": 0.09, "magnetic_order": "ferromagnetic"}, "notes_on_the_results": {"notes": ["Both edges belong to the majority spin.", "The valence bands are as high at the zone-boundary point k = (0, 0, 1.5), to within 0.01 eV.", "The remaining notes are on the crystal's structure and ground state.", "The crystal's relaxation began in space group Fm-3m with 8 atoms in the primitive cell, and didn't keep that symmetry."]}, "run_times": {"this_property": ["Our DFT code, HSE06 single point with band energies (8 atoms, 50 k-points, bands at 2 k-points, spin-polarised): 30 s on 16 vCPUs (Intel Xeon)."]}}